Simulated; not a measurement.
{"formula": "NaLi2PO4", "space_group": "Pnma", "property": "Seebeck coefficient against doping and temperature", "of": {"carriers": "holes"}, "method": {"name": "Boltzmann equation at a constant relaxation time, on r²SCAN's bands with spin–orbit coupling", "program": "The DFT code and BoltzTraP2 26.3.1", "known_error": "In our only tests with gaps over 1 eV in r²SCAN, on three oxides and TiCoSb, whose gaps reach 2.2 eV, it fell short of all 14 measured coefficients, typically by a third. Our checks add no k-points between the lines that a note describes, so a value can occasionally be off by several times what they show, above all where many bands cross near an edge, as in a supercell."}, "notes": ["Each mass is that of one parabolic band with as many holes and the same conductivity or Seebeck coefficient.", "The values without an axis are for grains of all orientations side by side.", "While one sign of carrier conducts, the coefficient depends on how the relaxation time changes with energy, and not on its length. The second set of values has scattering in proportion to the density of states, which in doped crystals missed measurements by more, nearly always falling short, and sometimes had the wrong sign.", "Doping only moves the Fermi level in the static crystal's bands, which is crude at 10²¹ per cm³. Phonon drag and polarons are left out, and whether the crystal can be so doped or so heated isn't calculated.", "The remaining notes are on the crystal's structure and ground state.", "The gap in r²SCAN is typically 20 to 30% too narrow, by our tests."], "caution": "Some of these results are doubtful; see the notes after them.", "structure": {"cell": {"a": 9.944, "b": 6.867, "c": 4.899}, "sites": [["Na", "4c", 0.1122, 0.25, 0.2389], ["Li", "8d", 0.1558, 0.0004, 0.7092], ["P", "4c", 0.4027, 0.25, 0.7023], ["O", "4c", 0.0562, 0.25, 0.7428], ["O", "4c", 0.3804, 0.25, 0.3888], ["O", "8d", 0.1618, 0.5657, 0.3251]], "relaxed_in": "r²SCAN", "starting_structure": "a measured one from the Crystallography Open Database"}, "values": {"net_doping_per_cm3": [1e+18, 1e+19, 1e+20, 1e+21], "seebeck_coefficient_microvolt_per_K": {"300 K": [773, 574, 377, 184], "600 K": [846, 648, 450, 253], "900 K": [889, 690, 492, 295]}, "seebeck_coefficient_with_scattering_by_density_of_states_microvolt_per_K": {"300 K": [700, 501, 306, 126], "600 K": [801, 602, 404, 210], "900 K": [859, 661, 463, 268]}, "seebeck_coefficient_by_axis_microvolt_per_K": {"a": {"300 K": [755, 557, 359, 166], "600 K": [826, 628, 430, 232], "900 K": [864, 666, 467, 269]}, "b": {"300 K": [786, 588, 390, 198], "600 K": [851, 653, 455, 257], "900 K": [885, 687, 488, 290]}, "c": {"300 K": [786, 588, 390, 194], "600 K": [871, 673, 475, 280], "900 K": [929, 731, 533, 336]}}, "conductivity_over_relaxation_time_1e18_per_ohm_m_s": {"300 K": [0.0049, 0.049, 0.48, 4.4], "600 K": [0.0028, 0.028, 0.28, 2.6], "900 K": [0.0019, 0.019, 0.19, 1.9]}, "conductivity_over_relaxation_time_by_axis_1e18_per_ohm_m_s": {"a": {"300 K": [0.0063, 0.063, 0.62, 5.4], "600 K": [0.0031, 0.031, 0.31, 2.8], "900 K": [0.0019, 0.019, 0.19, 1.8]}, "b": {"300 K": [0.0057, 0.057, 0.56, 5.3], "600 K": [0.0035, 0.035, 0.35, 3.3], "900 K": [0.0025, 0.025, 0.25, 2.4]}, "c": {"300 K": [0.0027, 0.027, 0.27, 2.5], "600 K": [0.0017, 0.017, 0.17, 1.6], "900 K": [0.0014, 0.014, 0.14, 1.4]}}, "fermi_level_below_the_valence_band_top_eV": {"300 K": [-0.17, -0.11, -0.05, 0.02], "600 K": [-0.41, -0.29, -0.17, -0.05], "900 K": [-0.66, -0.49, -0.31, -0.12]}, "conductivity_mass_in_electron_masses": {"300 K": [5.8, 5.8, 5.8, 6.4], "600 K": [10, 10, 10, 11], "900 K": [14, 14, 15, 15]}, "seebeck_mass_in_electron_masses": {"300 K": [8.7, 8.7, 8.7, 8.4], "600 K": [7.7, 7.7, 7.7, 7.5], "900 K": [7.1, 7.1, 7.1, 7.0]}, "highest_power_factor_over_relaxation_time_1e10_W_per_m_K2_s": {"300 K": 15, "600 K": 16, "900 K": 16}, "doping_at_that_power_factor_per_cm3": {"300 K": 1e+21, "600 K": 1e+21, "900 K": 1e+21}, "seebeck_coefficient_at_that_power_factor_microvolt_per_K": {"300 K": 184, "600 K": 253, "900 K": 295}, "gap_of_these_bands_eV": 6.12}, "ground_state": {"method": "r²SCAN", "program": "dft", "energy_above_hull_meV_per_atom": 0, "magnetic_order": "none"}, "notes_on_the_results": {"notes": ["The holes are so heavy that they may hop rather than move in bands, which the calculation assumes.", "The bands have a gap of 6.12 eV, against a gap of 6.13 eV without spin–orbit coupling.", "Within 0.3 eV of their top, the valence bands have maxima at Γ (one valley, shared by 2 bands), at the zone-boundary point k = (0, 0.5, 0.5) (one valley, 0.05 eV lower), at a point near k = (0, 0, 0.28) (2 valleys, 0.10 eV lower), at the zone-boundary point k = (0.5, 0.5, 0.5) (one valley, shared by 2 bands, 0.14 eV lower) and further off at other points. Here k is in the reciprocal axes of the conventional cell. Valleys with a barrier of under 15 meV between them count as one. Where two bands cross, the interpolation can make the crossing look like a valley.", "The sums count the calculated bands' states within 1.2 eV of the band edges, with BoltzTraP2's limit on the Fermi function's argument (fd._FD_XMAX) set to 60. For the second set, our script finds the mean squared velocity at each energy in bins of 0.005 meV, on up to eight randomly shifted k-meshes.", "BoltzTraP2 interpolated the bands from 276 k-points that symmetry leaves distinct, and misses further points near the edges by about 2 meV. The crystal's lattice planes lie up to 9.9 Å apart, so each k-point near a band edge was put on a line of 12 across the zone, at right angles to those planes. As a check, the sums were repeated with lines of half as many, and with a Fourier series that is smoother from one line to the next, each time with other random shifts. That changes the given tables of Seebeck coefficients and conductivities by 4% or less, with a coefficient's size taken as at least 86 μV/K and at most 500.", "The highest power factor is sought among the dopings of 10¹⁷ to 10²¹ per cm³ that give the coefficient the carriers' own sign, and leave the Fermi level within 0.5 eV of the gap. At 300, 600 and 900 K it is still rising at one of those limits."]}, "run_times": {"this_property": ["r²SCAN+SOC single point with band energies, 3 runs (32 atoms, 36 k-points): from 18 s (bands at 21 k-points) to 33 s (bands at 30 k-points) on 16 vCPUs, summing to 75 s.", "r²SCAN+SOC single point with band energies (32 atoms, 36 k-points, bands at 189 k-points): 95 s on 16 vCPUs (Intel Xeon).", "BoltzTraP2, band interpolation and Boltzmann transport, 3 runs (32 atoms, 16 bands): from 13 s (276 irreducible k-points) to 18 s (171 irreducible k-points) on 4 vCPUs (AMD EPYC), summing to 46 s.", "BoltzTraP2, band interpolation and search for valleys (32 atoms, 16 bands, 93 irreducible k-points): 3 s on 4 vCPUs (AMD EPYC).", "Together these used 49 vCPU-minutes."]}}